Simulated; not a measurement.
{"formula": "NbV2Ga", "space_group": "P4/mmm", "property": "orbital make-up of the electronic states", "method": {"name": "r²SCAN, with Löwdin's projections of the states", "program": "our DFT code", "known_error": "In our tests on 61 crystals, our DFT code and VASP agreed within 0.05 eV on a centre and 1 point on a share nine times in ten, but another choice of orbitals often changes a share by 10 to 60% of itself, and typically moves a centre by 0.1 eV, or by 0.3 for an early metal's d and 0.7 for a metal's p."}, "notes": ["Our DFT code projects the states on free atoms' orbitals, made orthogonal by Löwdin's method, and our own script averages over energy, so counts and shares are approximate.", "A shell's centre is the mean energy of the middle 80% of its filled states, over all its element's atoms, and its marks are the means around their 10% and 90% points. Its count includes its share of the bonds, so a formally empty shell has one too.", "Energies are from the Fermi level, and states are counted down to −17 eV. A shell may have gaps between its marks, so its centre is a mean and needn't be a level. Weight in a distant band can pull a mark far out, and the centre too.", "Densities of states are of both spins, and are converged to about 5%, except beside narrow peaks and in dips. Those at the Fermi level are averaged over about 0.1 eV, so beside a steep edge they take in its tail.", "The rest of the states lies in shells that aren't named, such as most elements' outer s, or in no orbital, as between the atoms. Most metals' empty p shells aren't projected on, so their neighbours' counts and shares take in part of that weight.", "The remaining notes are on the crystal's structure and ground state.", "r²SCAN can give a metal moments that are too large, or that the real one lacks, and can choose the wrong order.", "r²SCAN's large moments on V made several metals' volumes over 5% too large in our tests."], "structure": {"cell": {"a": 4.257, "c": 3.351}, "sites": [["Nb", "1a", 0, 0, 0], ["V", "2e", 0, 0.5, 0.5], ["Ga", "1c", 0.5, 0.5, 0]], "relaxed_in": "r²SCAN", "starting_structure": "a calculated one from the Alexandria database"}, "values": {"filled_shells": {"Nb 4d": {"electrons_per_atom": 4.4, "centre_eV": -2.2, "lower_mark_eV": -4.2, "upper_mark_eV": -0.8}, "V 3d": {"electrons_per_atom": 3.9, "centre_eV": -1.75, "lower_mark_eV": -3.6, "upper_mark_eV": -0.6}, "Ga 4s": {"electrons_per_atom": 1.1, "centre_eV": -7.22, "lower_mark_eV": -8.5, "upper_mark_eV": -4.4}, "Ga 4p": {"electrons_per_atom": 2.6, "centre_eV": -2.88, "lower_mark_eV": -5.2, "upper_mark_eV": -0.9}}, "states_at_the_fermi_level_per_eV_per_atom": 0.27, "mean_states_per_eV_per_atom_in_ranges_from_the_fermi_level": {"−1.5 to 0 eV": 0.92, "−0.3 to 0 eV": 0.3, "0 to 0.3 eV": 0.41, "0 to 1.5 eV": 0.84}, "shares_at_the_fermi_level_percent": {"V 3d": 51, "Nb 4d": 34, "Ga 4p": 3, "the rest": 11}, "states_at_the_fermi_level_per_eV_per_atom_of_its_element": {"Nb 4d": 0.37, "V 3d": 0.28, "Ga 4s": 0.002, "Ga 4p": 0.03}}, "ground_state": {"method": "r²SCAN", "program": "our DFT code", "energy_above_hull_meV_per_atom": 30, "magnetic_order": "antiferromagnetic"}, "notes_on_the_results": {"notes": ["Within 1.5 eV of the Fermi level the density of states, per eV and atom and averaged over about 0.1 eV, is highest (1.53) at +1.25 eV. Within 1.5 eV of the Fermi level it is lowest (0.27) at the Fermi level."]}, "run_times": {"this_property": ["Our DFT code, r²SCAN single point with density of states (8 atoms, 384 k-points, 2,560-point k-mesh for the density of states, spin-polarised): 16 s on 16 vCPUs (AMD EPYC)."]}}